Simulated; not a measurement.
{"formula": "C8H4Cl12CuN6", "space_group": "P-1", "property": "magnetic ground state among collinear orders", "method": {"name": "r²SCAN+rVV10", "program": "dft", "known_error": "On insulators without a U in our tests, it told rightly whether a magnet has a net moment or is an antiferromagnet in 124 of 135, missed measured ordered moments by 0.4 μB on average, and gave an order to 9 of 22 that really have none. Its competing phases and elements may have used any of our builds. Put on one zero, their energies agreed within 0.13 meV per atom in nine of ten, but about one magnetic run in fifty ended in another state."}, "notes": ["The moments are spins alone, and a site's is that within a sphere whose radius is about 0.4 of its atom's shortest bond.", "A label such as N1 counts that element's sites, in the structure's order.", "Without a U, the gap in r²SCAN+rVV10 of a compound with moments on an open d shell can be several times too narrow."], "caution": "Some of these results are doubtful; see the notes after them.", "structure": {"cell": {"a": 5.884, "b": 8.946, "c": 10.676, "alpha": 98.54, "beta": 99.18, "gamma": 103.54}, "sites": [["Cu", "1a", 0, 0, 0], ["C", "2i", 0.1482, 0.7469, 0.6576], ["C", "2i", 0.17, 0.8743, 0.7777], ["C", "2i", 0.3979, 0.1205, 0.8825], ["C", "2i", 0.4095, 0.7383, 0.1369], ["N", "2i", 0.0217, 0.8505, 0.8551], ["N", "2i", 0.3038, 0.1322, 0.9846], ["N", "2i", 0.3425, 0.0021, 0.7828], ["H", "2i", 0.0935, 0.2582, 0.1689], ["H", "2i", 0.3833, 0.2331, 0.0501], ["Cl", "2i", 0.028, 0.8154, 0.5206], ["Cl", "2i", 0.0456, 0.4365, 0.3362], ["Cl", "2i", 0.1776, 0.7992, 0.1997], ["Cl", "2i", 0.2821, 0.5985, -0.0088], ["Cl", "2i", 0.4337, 0.7187, 0.6451], ["Cl", "2i", 0.441, 0.352, 0.7486]], "relaxed_in": "r²SCAN+rVV10", "starting_structure": "a measured one from the Crystallography Open Database"}, "values": {"magnetic_order": "ferromagnetic", "kind_of_order_is_decided_in_this_method": false, "net_moment_μB_per_formula_unit": 1.0, "magnetisation_T": 0.022, "site_moments_μB": {"Cu": 0.63, "N1": 0.03, "N2": 0.03}}, "ground_state": {"method": "r²SCAN+rVV10", "program": "dft", "energy_above_hull_meV_per_atom": 197}, "notes_on_the_results": {"notes": ["The lowest orders that were compared lie within 1 meV per magnetic atom of each other, so in this method the crystal would order only below about 10 K, if at all, unless other pairs of spins couple more strongly.", "The magnetic order is undecided, since the lowest states are too close to rank with confidence. One of them has opposed spins and no net moment, and the values are for another.", "This is the lowest state found from nine collinear starts. With the full k-points, and relaxed only where that promised a gain, the best other state, in which the share of Cu–Cu pairs that are opposed is none at 5.88 Å, none at 8.95 Å and all at 10.68 Å, lies within 0.1 meV per Cu of it."]}}